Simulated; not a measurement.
{"title": "First ligand exchange, on hydroxylated monoclinic HfO₂(-111), with 2.3 terminal OH and 2.3 bridging OH per nm²: RuCp₂ binds at O–H and loses Cp as CpH", "sort": "first ligand exchange", "process": "Steps of this sort occur in a precursor's half-cycle of atomic layer deposition. These molecules and this surface are one of many combinations that were calculated for comparison, and need not be a working process.", "equation": "O–H* + RuCp₂ → O–Ru(C₅H₅)* + CpH", "notation": "A star marks what is bound to the surface. Cp is cyclopentadienyl.", "surface": "hydroxylated monoclinic HfO₂(-111), with 2.3 terminal OH and 2.3 bridging OH per nm²", "molecules": ["RuCp₂, bis(cyclopentadienyl)ruthenium", "CpH, cyclopentadiene"], "series": [{"series": "on several surfaces: RuCp₂ binds at X–H and loses Cp as CpH", "what_changes": "the surface", "here": "hydroxylated monoclinic HfO₂(-111), with 2.3 terminal OH and 2.3 bridging OH per nm²"}, {"series": "on hydroxylated monoclinic HfO₂(-111), with 2.3 terminal OH and 2.3 bridging OH per nm²: M(C₅H₅)₂ binds at O–H and loses Cp as CpH", "what_changes": "the central atom M", "here": "Ru"}, {"series": "on hydroxylated monoclinic HfO₂(-111), with 2.3 terminal OH and 2.3 bridging OH per nm²: RuL₂ binds at O–H and loses L as HL", "what_changes": "the ligand L", "here": "Cp"}], "method": {"slab": "The slab was cut from the bulk crystal, with 3 trilayers, of which the lowest is held. Water was split on it, at places that were sought with the learned potential PET-MAD and ranked in r²SCAN+rVV10. Its back has the same ending, which is held too. The cell has r²SCAN+rVV10's own lattice constants. A terminal OH can lean over to bridge two Hf at almost no change of energy, so an adsorbate can move it. On the like face of ZrO₂ every OH is bridging. For this record DFT relaxed all but the 45 held atoms of the slab's 126 (Hf₃₆H₁₂O₇₈), in a periodic cell of 11.87 by 12.09 Å at 114° (1.31 nm²) that is 30 Å high.", "dft": "Plane-wave PAW DFT in our DFT code, with a cutoff of 540 eV (around which the plane waves fade out), the Γ point alone, Gaussian smearing of 0.01 eV and a dipole correction. Each gas is one molecule in a box, at the same cutoff. Structures were converged on r²SCAN+rVV10's own forces, to 0.03 eV/Å unless a doubt says otherwise, by our optimiser, in which a learned potential only chooses the next point. Each energy is then a single point with a search for lower electronic states, magnetic ones included. The values in HSE06-D3(BJ), rev-vdW-DF2, RPBE and ωB97M-V are such single points on r²SCAN+rVV10's structures, and not those methods' own minima or saddles. RPBE has no dispersion term, so can put a state that dispersion binds, as it does a large adsorbed molecule, far too high.", "search": "Paths were searched with the potential PET-MAD (PET-MAD-S 1.6, learned from r²SCAN without spin), with D3(BJ) added. From 26 choices of reacting atoms it relaxed 224 poses with the bonds half made, tried to climb from 32 of them to saddles, and drove the bonds from 20 other starts, and found 40 paths, repeats included. The choices were of these sorts: at an OH bonded to one Hf, with that group's own hydrogen; at an OH bonded to two Hf, with that group's own hydrogen; at an OH bonded to two Hf, with the proton of a neighbour, an OH bonded to one Hf; at an OH bonded to one Hf, with the proton of a neighbour, an OH bonded to two Hf; at an O atom bonded to three Hf, with the proton of a neighbour, an OH bonded to two Hf; at an O atom bonded to three Hf, with the proton of a neighbour, an OH bonded to one Hf; at an OH bonded to one Hf, with that group's own hydrogen, from a start that also touches an O atom bonded to three Hf; at an OH bonded to two Hf, with that group's own hydrogen, from a start that also touches an OH bonded to one Hf; and 2 more. A second learned potential made 190 further searches for saddles and relaxed 200 poses of the adsorbed gas. The path that is given began as the second potential's proposal. 10 of the lowest paths were then tried in DFT. The record gives one that runs downhill from the gas if there is one, and otherwise the lowest, preferring those without side reactions. Each saddle has a negative curvature in DFT, and was followed down on both sides. A lower path, or another reaction altogether, may exist. Any barrier between the gas and the path's start wasn't searched for in DFT.", "zero_point_terms": "They are harmonic, from the vibrations of 15 atoms at and around the reacting bonds, with all the others held. Each is for r²SCAN+rVV10's own states, and needn't suit a method whose value is between others. None is given for a value whose free molecule isn't wholly among those atoms.", "warnings": "The optimiser's points go through the program's interface for dynamics, which can warn of a trajectory's energy whenever the search jumps to an unrelated structure. A real change of electronic state at a given structure shows against its single point, and is then listed as a doubt."}, "known_errors": ["This sort of step missed our check against measurements. Against 4 measured apparent activation energies, of silanes with silica's OH and of water with Al–CH₃, with zero-point terms added, r²SCAN+rVV10 was off by 0.27 eV on average (31% of their mean size), and too low in 2. On the same structures the error was 0.26 eV (30%) in HSE06-D3(BJ), 0.28 eV (33%) in rev-vdW-DF2, 0.48 eV (56%) in RPBE. Of 5 differences over 0.3 eV between those cases, r²SCAN+rVV10 had the right sign in 3, and was off by 0.45 eV (55%) on average. One reference was measured in supercritical CO₂, and one is our slope through two measured rates. No barrier of a metal precursor, or on a nitride, was checked. As a rough test of energies, one molecule's ligand exchanges in r²SCAN+rVV10 released this share of a whole cycle's measured heat, which includes the film's condensation: 72% for Al₂O₃.", "In 97 random steps of this kind, searched with one potential, a second search with twice the tries found a path more than 0.1 eV lower, or one with no barrier, in 16, where barriers averaged 0.9 eV. Three slower ones hadn't ended, and neither search can find a mechanism that wasn't among its routes.", "On our structures, mostly of non-metals, VASP's single points repeated 133 of r²SCAN+rVV10's barriers to 0.008 eV on average (1% of their mean size), and 159 reaction energies to 0.012 eV (1%). A finer k-mesh moved such values by under 0.01 eV on average (under 1%), and by 0.17 eV at most.", "Energies are electronic ones, extrapolated to no smearing, with no zero-point, thermal or entropy terms and no spin–orbit coupling. They hold for this slab and coverage, and the slab's size wasn't varied for this case."], "doubts": ["Some of these results are doubtful; see the notes after them."], "reacting_bonds": {"site_and_mechanism": "at an OH bonded to two Hf, with that group's own hydrogen", "bonds_to_form": ["H118–C138", "Ru127–O115"], "bonds_to_break": ["O115–H118"], "bonds_free_to_break_or_stay": ["Ru127–C138", "Ru127–C139", "Ru127–C140", "Ru127–C141", "Ru127–C142"]}, "outcome": "One saddle was found on the path. The path's largest rise is from the path's start to the products apart.", "values": [{"quantity": "barrier", "definition": "The energy of the saddle less that of the path's start.", "eV": {"r²SCAN+rVV10": 1.91, "HSE06-D3(BJ)": 2.11, "rev-vdW-DF2": 1.8, "RPBE": 2.06, "ωB97M-V": 2.21}, "agreement": "The slab's 4 methods with dispersion span 0.41 eV, or 21% of r²SCAN+rVV10's value.", "zero_point_term_to_add_eV": {"r²SCAN+rVV10": -0.06}}, {"quantity": "saddle's energy from the gas", "definition": "The energy of the saddle less that of the reactants apart. It's negative where the saddle lies below the gas's level.", "eV": {"r²SCAN+rVV10": 1.11, "HSE06-D3(BJ)": 1.15, "rev-vdW-DF2": 1.16, "RPBE": 2.34, "ωB97M-V": 1.36}, "agreement": "The slab's 4 methods with dispersion agree on the sign, and span 0.25 eV, or 23% of r²SCAN+rVV10's value. RPBE, without dispersion, has the same sign as r²SCAN+rVV10."}, {"quantity": "reverse barrier", "definition": "The energy of the saddle less that of the path's end.", "eV": {"r²SCAN+rVV10": 0.56, "HSE06-D3(BJ)": 0.52, "rev-vdW-DF2": 0.46, "RPBE": -0.02, "ωB97M-V": 0.56}, "agreement": "The slab's 4 methods with dispersion span 0.10 eV, or 18% of r²SCAN+rVV10's value.", "zero_point_term_to_add_eV": {"r²SCAN+rVV10": -0.08}}, {"quantity": "largest rise", "definition": "Each method's own largest rise from one state to a later one, between the reactants and the products, among the states that it calculated. In r²SCAN+rVV10 it's from the path's start to the products apart.", "eV": {"r²SCAN+rVV10": 2.96, "HSE06-D3(BJ)": 3.1, "rev-vdW-DF2": 2.75, "RPBE": 2.36, "ωB97M-V": 3.1}, "agreement": "The slab's 4 methods with dispersion span 0.35 eV, or 12% of r²SCAN+rVV10's value.", "zero_point_term_to_add_eV": {"r²SCAN+rVV10": -0.08}}, {"quantity": "adsorption energy", "definition": "The energy of the path's start less that of the reactants apart. It's negative where the gas binds, before it reacts. Only places near the reacting sites were searched.", "eV": {"r²SCAN+rVV10": -0.8, "HSE06-D3(BJ)": -0.96, "rev-vdW-DF2": -0.64, "RPBE": 0.28, "ωB97M-V": -0.84}, "agreement": "The slab's 4 methods with dispersion agree on the sign, and span 0.32 eV, or 40% of r²SCAN+rVV10's value. RPBE, without dispersion, has the opposite sign to r²SCAN+rVV10."}, {"quantity": "reaction energy", "definition": "The energy of the products apart less that of the reactants apart. It's negative where the step releases energy. The surface after was relaxed from this path's end, and may not be in its lowest form.", "eV": {"r²SCAN+rVV10": 2.17, "HSE06-D3(BJ)": 2.14, "rev-vdW-DF2": 2.11, "RPBE": 2.35, "ωB97M-V": 2.26}, "agreement": "The slab's 4 methods with dispersion agree on the sign, and span 0.15 eV, or 7% of r²SCAN+rVV10's value. RPBE, without dispersion, has the same sign as r²SCAN+rVV10."}, {"quantity": "reaction energy to the lowest product found", "definition": "The same equation's energy, to the lowest product of a separate search over sites and conformers, which a learned potential proposed and DFT relaxed. No path to that product was calculated. This case's series take this value. Its route or site, before it relaxed: at an OH bonded to two Hf, with the proton of a neighbour, an OH bonded to one Hf. In it O115 is bonded to Hf108, Hf92 and Ru127; H118 is bonded to O121; O121 is bonded to H118, Hf97 and Hf107; Ru127 is bonded to O115, C141, C142, C140, C138, C139, O110 and O104.", "eV": {"r²SCAN+rVV10": 0.76, "HSE06-D3(BJ)": 0.75, "rev-vdW-DF2": 0.91, "RPBE": 1.7, "ωB97M-V": 0.84}, "agreement": "The slab's 4 methods with dispersion agree on the sign, and span 0.16 eV, or 21% of r²SCAN+rVV10's value. RPBE, without dispersion, has the same sign as r²SCAN+rVV10."}, {"quantity": "reaction energy before anything leaves", "definition": "The energy of the path's end less that of the reactants apart.", "eV": {"r²SCAN+rVV10": 0.55, "HSE06-D3(BJ)": 0.63, "rev-vdW-DF2": 0.7, "RPBE": 2.36, "ωB97M-V": 0.81}, "agreement": "The slab's 4 methods with dispersion agree on the sign, and span 0.26 eV, or 47% of r²SCAN+rVV10's value. RPBE, without dispersion, has the same sign as r²SCAN+rVV10."}, {"quantity": "desorption energy of what leaves", "definition": "The energy of the products apart less that of the path's end. It includes the surface's relaxation afterwards, and no barrier to it was searched for.", "eV": {"r²SCAN+rVV10": 1.62, "HSE06-D3(BJ)": 1.51, "rev-vdW-DF2": 1.41, "RPBE": -0.01, "ωB97M-V": 1.45}, "agreement": "The slab's 4 methods with dispersion agree on the sign, and span 0.21 eV, or 13% of r²SCAN+rVV10's value.", "zero_point_term_to_add_eV": {"r²SCAN+rVV10": -0.09}}], "rate_constants": {"about": "log₁₀ of rates in s⁻¹ over one saddle at one site, by harmonic transition-state theory. Each takes its method's energies, and r²SCAN+rVV10's quantum vibrations of the atoms that the zero-point terms cover, with those under 50 cm⁻¹ raised to that. The spread is that of the methods with dispersion. It isn't the whole error, since tunnelling, other paths, anharmonic motion and the other atoms' entropy are left out. None is given where a barrier is too low for the theory, or from a molecule that the method binds by under 3kT. They haven't been checked against measurements, and aren't rates of growth or etching.", "tables": [{"of": "From the path's start over the saddle. The molecule can desorb instead, so this doesn't rank gases by how readily they react. The products lie above this saddle, so the whole step can be far slower.", "rates": [{"celsius": 100, "log10_per_second": {"r²SCAN+rVV10": -12.4, "HSE06-D3(BJ)": -15.1, "rev-vdW-DF2": -11.0, "RPBE": null, "ωB97M-V": -16.5}, "spread_in_decades": 5.5}, {"celsius": 200, "log10_per_second": {"r²SCAN+rVV10": -7.1, "HSE06-D3(BJ)": -9.3, "rev-vdW-DF2": -6.0, "RPBE": null, "ωB97M-V": -10.3}, "spread_in_decades": 4.3}, {"celsius": 300, "log10_per_second": {"r²SCAN+rVV10": -3.6, "HSE06-D3(BJ)": -5.4, "rev-vdW-DF2": -2.7, "RPBE": null, "ωB97M-V": -6.3}, "spread_in_decades": 3.6}, {"celsius": 400, "log10_per_second": {"r²SCAN+rVV10": -1.2, "HSE06-D3(BJ)": -2.8, "rev-vdW-DF2": -0.5, "RPBE": null, "ωB97M-V": -3.5}, "spread_in_decades": 3.0}]}, {"of": "Backwards from the path's end over the saddle. The molecule can desorb instead, so this doesn't rank gases by how readily they react.", "rates": [{"celsius": 100, "log10_per_second": {"r²SCAN+rVV10": 6.5, "HSE06-D3(BJ)": 7.0, "rev-vdW-DF2": 7.8, "RPBE": null, "ωB97M-V": 6.5}, "spread_in_decades": 1.3}, {"celsius": 200, "log10_per_second": {"r²SCAN+rVV10": 7.9, "HSE06-D3(BJ)": 8.4, "rev-vdW-DF2": 9.0, "RPBE": null, "ωB97M-V": 7.9}, "spread_in_decades": 1.1}, {"celsius": 300, "log10_per_second": {"r²SCAN+rVV10": 8.9, "HSE06-D3(BJ)": 9.2, "rev-vdW-DF2": 9.7, "RPBE": null, "ωB97M-V": 8.9}, "spread_in_decades": 0.8}, {"celsius": 400, "log10_per_second": {"r²SCAN+rVV10": 9.5, "HSE06-D3(BJ)": 9.8, "rev-vdW-DF2": 10.2, "RPBE": null, "ωB97M-V": 9.5}, "spread_in_decades": 0.7}]}]}, "notes": ["The search met a form of the surface 0.03 eV below the one that it began from, and energies count from the lower. A state that doesn't share that form may be too high by about as much."], "states": {"about": "All of these are r²SCAN+rVV10's, unless a key names another method. An atom's number is its place in the cell, and a bonded neighbour is any atom within about 1.3 times the sum of the covalent radii, which at a saddle can be a mere contact. Energies count from the surface before the step, with any arriving gas far away. An imaginary wavenumber is from DFT's curvature along a direction that the optimiser's model gave, so its size is a lower limit. Stiff vibrations are the harmonic ones above 1300 cm⁻¹, of the atoms around the reacting bonds alone. A slab's gap and edges are those of the whole thin slab at its k-points, surface states and underside included, so they aren't the material's own. Where a molecule has no bound empty level, its LUMO is a state of its box. The dipole is the whole cell's, and is positive where its positive end is on top.", "in_order": [{"state": "the surface before the step", "is": "a minimum", "lengths_Å": {"O115–H118": 0.96}, "stiff_vibrations_per_cm": [3797], "bonded_neighbours_Å": {"O115": "H118 0.96, Hf108 2.15, Hf92 2.20", "H118": "O115 0.96"}, "bader_charges_e": {"O115": -1.27, "H118": 0.58}, "gap_eV": {"r²SCAN+rVV10": 4.83, "HSE06-D3(BJ)": 5.91}, "band_edges_from_the_vacuum_eV": {"r²SCAN+rVV10": {"highest_filled": -6.81, "lowest_empty": -1.98}, "HSE06-D3(BJ)": {"highest_filled": -7.52, "lowest_empty": -1.6}}, "dipole_e_Å": 0.14}, {"state": "the arriving gas", "is": "a molecule of RuC₁₀H₁₀", "lengths_Å": {"Ru127–C138": 2.18, "Ru127–C139": 2.18, "Ru127–C140": 2.18, "Ru127–C141": 2.18, "Ru127–C142": 2.18}, "bonded_neighbours_Å": {"Ru127": "10 C at 2.18 to 2.18", "C138": "H143 1.08, C142 1.43, C139 1.43, Ru127 2.18", "C139": "H144 1.08, C140 1.43, C138 1.43, Ru127 2.18", "C140": "H145 1.08, C141 1.43, C139 1.43, Ru127 2.18", "C141": "H146 1.08, C140 1.43, C142 1.43, Ru127 2.18", "C142": "H147 1.08, C138 1.43, C141 1.43, Ru127 2.18"}, "bader_charges_e": {"Ru127": 0.66, "C138": -0.11, "C139": -0.11, "C140": -0.11, "C141": -0.11, "C142": -0.11}, "homo_lumo_gap_eV": {"r²SCAN+rVV10": 4.29, "HSE06-D3(BJ)": 5.16}}, {"state": "the path's start", "is": "a minimum", "energy_eV": -0.8, "lengths_Å": {"H118–C138": 2.68, "Ru127–O115": 3.62, "O115–H118": 0.97, "Ru127–C138": 2.19, "Ru127–C139": 2.19, "Ru127–C140": 2.18, "Ru127–C141": 2.17, "Ru127–C142": 2.18}, "bonded_neighbours_Å": {"O115": "H118 0.97, Hf108 2.15, Hf92 2.16", "H118": "O115 0.97", "Ru127": "10 C at 2.17 to 2.19", "C138": "H143 1.08, C142 1.43, C139 1.43, Ru127 2.19", "C139": "H144 1.08, C140 1.43, C138 1.43, Ru127 2.19", "C140": "H145 1.08, C139 1.43, C141 1.43, Ru127 2.18", "C141": "H146 1.08, C140 1.43, C142 1.43, Ru127 2.17", "C142": "H147 1.08, C138 1.43, C141 1.43, Ru127 2.18"}, "bader_charges_e": {"O115": -1.31, "H118": 0.59, "Ru127": 0.64, "C138": -0.11, "C139": -0.13, "C140": -0.11, "C141": -0.11, "C142": -0.11, "sum over the atoms from the gas": 0.02}, "gap_eV": {"r²SCAN+rVV10": 3.32, "HSE06-D3(BJ)": 4.46}, "dipole_e_Å": 0.45}, {"state": "the saddle", "is": "a saddle", "energy_eV": 1.11, "lengths_Å": {"H118–C138": 1.13, "Ru127–O115": 2.94, "O115–H118": 1.84, "Ru127–C138": 2.41, "Ru127–C139": 2.21, "Ru127–C140": 2.19, "Ru127–C141": 2.19, "Ru127–C142": 2.22}, "angles_deg": {"O115–H118–C138": 162, "Ru127–C138–H118": 77, "H118–O115–Ru127": 55, "C138–Ru127–O115": 66, "C139–Ru127–O115": 87, "C140–Ru127–O115": 124, "C141–Ru127–O115": 124, "C142–Ru127–O115": 88}, "imaginary_wavenumber_per_cm": 138, "bonded_neighbours_Å": {"O115": "Hf108 2.02, Hf92 2.03", "H118": "C138 1.13", "Ru127": "10 C at 2.12 to 2.41", "C138": "H143 1.11, H118 1.13, C142 1.49, C139 1.50, Ru127 2.41", "C139": "H144 1.08, C140 1.40, C138 1.50, Ru127 2.21", "C140": "H145 1.08, C139 1.40, C141 1.44, Ru127 2.19", "C141": "H146 1.08, C142 1.40, C140 1.44, Ru127 2.19", "C142": "H147 1.08, C141 1.40, C138 1.49, Ru127 2.22"}, "bader_charges_e": {"O115": -1.28, "H118": 0.17, "Ru127": 0.79, "C138": -0.12, "C139": -0.11, "C140": -0.09, "C141": -0.09, "C142": -0.11}, "gap_eV": {"r²SCAN+rVV10": 2.39, "HSE06-D3(BJ)": 3.5}, "dipole_e_Å": 1.35}, {"state": "the path's end", "is": "a minimum", "energy_eV": 0.55, "lengths_Å": {"H118–C138": 1.09, "Ru127–O115": 2.21, "O115–H118": 2.2, "Ru127–C138": 2.73, "Ru127–C139": 2.23, "Ru127–C140": 2.15, "Ru127–C141": 2.17, "Ru127–C142": 2.28}, "bonded_neighbours_Å": {"O115": "Hf108 2.08, Hf92 2.11, Ru127 2.21", "H118": "C138 1.09", "Ru127": "9 C at 2.15 to 2.28, O115 2.21", "C138": "H118 1.09, H143 1.10, C139 1.51, C142 1.51", "C139": "H144 1.08, C140 1.41, C138 1.51, Ru127 2.23", "C140": "H145 1.08, C139 1.41, C141 1.44, Ru127 2.15", "C141": "H146 1.08, C142 1.40, C140 1.44, Ru127 2.17", "C142": "H147 1.08, C141 1.40, C138 1.51, Ru127 2.28"}, "bader_charges_e": {"O115": -1.26, "H118": -0.01, "Ru127": 0.88, "C138": 0.06, "C139": -0.11, "C140": -0.1, "C141": -0.1, "C142": -0.1}, "gap_eV": {"r²SCAN+rVV10": 2.9, "HSE06-D3(BJ)": 4.03}, "dipole_e_Å": 1.07}, {"state": "the surface after the step", "is": "a minimum", "lengths_Å": {"Ru127–O115": 1.91}, "bonded_neighbours_Å": {"O115": "Ru127 1.91, Hf108 2.12, Hf92 2.14", "Ru127": "O115 1.91, C129 2.09, C130 2.10, C128 2.11, C131 2.14, C132 2.14"}, "bader_charges_e": {"O115": -1.26, "Ru127": 0.74}, "gap_eV": {"r²SCAN+rVV10": 2.09, "HSE06-D3(BJ)": 3.31}, "band_edges_from_the_vacuum_eV": {"r²SCAN+rVV10": {"highest_filled": -4.79, "lowest_empty": -2.7}, "HSE06-D3(BJ)": {"highest_filled": -5.43, "lowest_empty": -2.12}}, "dipole_e_Å": 0.55}, {"state": "the leaving gas", "is": "a molecule of C₅H₆", "lengths_Å": {"H118–C138": 1.1}, "bonded_neighbours_Å": {"H118": "C138 1.10", "C138": "H143 1.10, H118 1.10, C142 1.50, C139 1.50", "C139": "H144 1.08, C140 1.35, C138 1.50", "C140": "H145 1.08, C139 1.35, C141 1.46", "C141": "H146 1.08, C142 1.35, C140 1.46", "C142": "H147 1.08, C141 1.35, C138 1.50"}, "bader_charges_e": {"H118": 0.03, "C138": 0.02, "C139": -0.05, "C140": -0.04, "C141": -0.04, "C142": -0.05}, "homo_lumo_gap_eV": {"r²SCAN+rVV10": 4.15, "HSE06-D3(BJ)": 5.0}}]}, "structures": {"about": "Positions in Å of the reacting groups and the atoms that hold them, with the vacuum along +z. The slab is periodic in its plane, so two bonded atoms may be printed a cell apart. The minima and saddles are r²SCAN+rVV10's.", "the path's start": "Hf92 7.76 5.36 14.49; Hf108 5.02 7.18 15.06; O115 6.68 6.30 16.11; H118 6.63 5.83 16.97; Ru127 6.62 5.16 19.55; C128 5.48 3.92 18.16; C129 4.66 5.02 18.61; C130 4.51 4.90 20.02; C131 5.23 3.74 20.45; C132 5.82 3.14 19.31; H133 5.83 3.72 17.16; H134 4.24 5.79 17.98; H135 3.94 5.57 20.65; H136 5.30 3.39 21.47; H137 6.42 2.24 19.28; C138 7.69 7.02 19.12; C139 8.52 5.91 18.77; C140 8.76 5.15 19.95; C141 8.08 5.79 21.03; C142 7.42 6.94 20.52; H143 7.35 7.79 18.44; H144 8.92 5.70 17.78; H145 9.36 4.25 20.02; H146 8.07 5.45 22.06; H147 6.83 7.64 21.09", "the saddle": "Hf92 7.70 5.41 14.58; Hf108 5.10 7.16 15.10; O115 6.64 6.29 16.07; H118 7.88 7.23 17.05; Ru127 7.08 6.00 18.96; C128 6.44 3.91 18.66; C129 5.39 4.76 18.21; C130 4.95 5.58 19.28; C131 5.74 5.25 20.42; C132 6.65 4.21 20.04; H133 6.94 3.16 18.06; H134 5.06 4.86 17.19; H135 4.16 6.32 19.24; H136 5.65 5.68 21.41; H137 7.38 3.74 20.69; C138 8.52 7.62 17.90; C139 9.21 6.47 18.58; C140 8.97 6.52 19.96; C141 8.00 7.55 20.21; C142 7.65 8.14 18.99; H143 9.18 8.37 17.43; H144 9.88 5.79 18.07; H145 9.40 5.87 20.70; H146 7.60 7.81 21.18; H147 6.95 8.96 18.86", "the path's end": "Hf92 7.71 5.38 14.60; Hf108 5.08 7.17 15.13; O115 6.60 6.23 16.18; H118 8.27 7.62 16.52; Ru127 6.61 5.99 18.37; C128 6.07 3.84 18.44; C129 4.93 4.58 18.00; C130 4.51 5.49 19.00; C131 5.44 5.34 20.08; C132 6.38 4.31 19.74; H133 6.57 3.05 17.89; H134 4.51 4.58 17.00; H135 3.67 6.16 18.95; H136 5.41 5.88 21.02; H137 7.18 3.96 20.37; C138 8.46 7.82 17.57; C139 8.76 6.54 18.30; C140 8.24 6.63 19.60; C141 7.25 7.67 19.60; C142 7.19 8.19 18.29; H143 9.25 8.58 17.66; H144 9.53 5.83 18.00; H145 8.52 6.03 20.46; H146 6.63 7.96 20.43; H147 6.52 8.97 17.98"}, "notes_on_the_results": {"doubts": ["This path's product lies 1.4 eV above the lowest that was found in r²SCAN+rVV10, so the rise to it is this path's alone, and the step's may be far lower."]}, "run_times": ["search for the step's paths with the learned potential PET-MAD and D3(BJ) (147 atoms): 10,467 s on 16 vCPUs (AMD EPYC).", "first guesses at the step's saddles with the learned potential PET-MAD and D3(BJ), 2 runs (147 atoms): 609 to 992 s each on 16 vCPUs (AMD EPYC, Intel Xeon).", "searches for saddles and their ends with a learned potential, and not DFT, 3 runs (147 atoms): 18 to 540 s each on one shared H100.", "turning groups about their bonds, with no energies: 4 s on 4 vCPUs (AMD EPYC).", "relaxations with a learned potential, and not DFT, 2 runs (136 to 147 atoms): 49 to 60 s each on one shared H100.", "checks of the proposed structures with the learned potential PET-MAD and D3(BJ), 2 runs (147 atoms): 161 to 1,114 s each on 8 vCPUs (AMD EPYC).", "r²SCAN+rVV10 relaxation in our DFT code, with the learned potential PET-MAD choosing the steps, 11 runs (126 to 147 atoms): 46 to 240 s each on 16 vCPUs (AMD EPYC, Intel Xeon).", "r²SCAN+rVV10 single point in our DFT code, with a search for lower electronic states, 14 runs (126 to 147 atoms): 105 to 933 s each on 16 vCPUs (AMD EPYC, Intel Xeon).", "r²SCAN+rVV10 relaxation of a molecule in our DFT code, with the learned potential PET-MAD choosing the steps, 3 runs (11 to 21 atoms): 26 to 44 s each on 8 vCPUs (AMD EPYC).", "r²SCAN+rVV10 single point of a molecule in our DFT code, with a search for lower electronic states, 3 runs (11 to 21 atoms): 53 to 69 s each on 8 vCPUs (AMD EPYC).", "r²SCAN+rVV10 search for saddles and their ends in our DFT code, with the learned potential PET-MAD choosing the steps (147 atoms): 3,815 s on 16 vCPUs (AMD EPYC).", "search for the lowest product with the learned potential PET-MAD and D3(BJ) (147 atoms): 890 s on 16 vCPUs (AMD EPYC).", "rev-vdW-DF2 single point in our DFT code, with a search for lower electronic states, 2 runs (126 to 136 atoms): 69 to 93 s each on 16 vCPUs (AMD EPYC).", "RPBE single point in our DFT code, with a search for lower electronic states, 2 runs (126 to 136 atoms): 81 to 92 s each on 16 vCPUs (AMD EPYC).", "HSE06-D3(BJ) single point in our DFT code, with a search for lower electronic states, 2 runs (126 to 136 atoms): 23 to 27 s each on one H200.", "ωB97M-V single point in our DFT code, with a search for lower electronic states, 2 runs (126 to 136 atoms): 56 to 80 s each on one H200.", "rev-vdW-DF2 single point of a molecule in our DFT code, with a search for lower electronic states, 2 runs (11 to 21 atoms): 31 to 86 s each on 8 vCPUs (AMD EPYC, Intel Xeon).", "RPBE single point of a molecule in our DFT code, with a search for lower electronic states, 2 runs (11 to 21 atoms): 16 to 21 s each on 8 vCPUs (AMD EPYC).", "HSE06-D3(BJ) single point of a molecule in our DFT code, with a search for lower electronic states (21 atoms): 10 s on one H200.", "ωB97M-V single point of a molecule in our DFT code, with a search for lower electronic states (21 atoms): 18 s on one H200.", "HSE06-D3(BJ) single point of a molecule in our DFT code, with a search for lower electronic states (11 atoms): 35 s on 8 vCPUs (AMD EPYC).", "ωB97M-V single point of a molecule in our DFT code, with a search for lower electronic states (11 atoms): 102 s on 8 vCPUs (AMD EPYC).", "rev-vdW-DF2 single points on 4 structures in our DFT code, with a search for lower electronic states (147 atoms): 468 s on 16 vCPUs (AMD EPYC).", "RPBE single points on 4 structures in our DFT code, with a search for lower electronic states (147 atoms): 322 s on 16 vCPUs (AMD EPYC).", "HSE06-D3(BJ) single points on 4 structures in our DFT code, with a search for lower electronic states (147 atoms): 89 s on one H200.", "ωB97M-V single points on 4 structures in our DFT code, with a search for lower electronic states (147 atoms): 280 s on one H200.", "r²SCAN+rVV10 force constants by finite differences in our DFT code, 5 runs (126 to 147 atoms): 384 to 2,135 s each on 16 vCPUs (AMD EPYC, Intel Xeon).", "r²SCAN+rVV10 force constants by finite differences in our DFT code, 2 runs (11 to 21 atoms): 426 to 718 s each on 8 vCPUs (Intel Xeon)."]}